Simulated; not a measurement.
{"formula": "AgPSe3F6", "space_group": "C2/m", "property": "relaxed structure and formation energy", "method": {"name": "r²SCAN+rVV10", "program": "dft", "known_error": "On layered crystals in our tests, it missed measured formation enthalpies by 0.08 eV per atom and volumes by 1.9% on average; but in 131 F-rich crystals, r²SCAN+rVV10, mostly without a U, made every volume smaller than the measured one, by 6% on average. Its competing phases and elements may have used any of our builds. Put on one zero, their energies agreed within 0.13 meV per atom in nine of ten, but about one magnetic run in fifty ended in another state."}, "notes": ["A learned potential took the relaxation's first steps, and DFT finished it. No distortion of lower symmetry was looked for, except any that an order of spins or orbitals brings, so the crystal may be unstable against one.", "The hull is built from a list of measured and predicted phases of these elements, in the same method. Most of those were relaxed by a learned potential and then loosely by DFT, which in a few left the potential's cell as it was.", "In our tests the cohesive energies of 22 transition metals missed by 0.4 eV per atom on average, and a compound carries its elements' errors in proportion.", "A label such as Ag1 counts that element's sites, in the structure's order.", "Our list of phases has no other structure of this formula, so none was compared.", "r²SCAN+rVV10 puts Cu's and Ag's filled d levels too high, so such a compound's gap is typically 1 to 2 eV too narrow, and can close."], "structure": {"cell": {"a": 9.12, "b": 14.972, "c": 5.209, "beta": 92.09}, "sites": [["Ag", "2a", 0, 0, 0], ["Ag", "2d", 0, 0.5, 0.5], ["P", "4g", 0, 0.3265, 0], ["Se", "4i", 0.2245, 0, 0.6209], ["Se", "8j", 0.1118, 0.1215, 0.3958], ["F", "8j", 0.0899, 0.3288, 0.2727], ["F", "8j", 0.1073, 0.2513, 0.8945], ["F", "8j", 0.1088, 0.4046, 0.8962]], "relaxed_in": "r²SCAN+rVV10", "before_relaxation": {"source": "a guess, made by putting other elements into another crystal's structure, and relaxing or resizing it with learned potentials", "space_group": "C2/m", "cell": {"a": 9.192, "b": 15.469, "c": 5.248, "beta": 92.54}, "sites": [["Ag", "2a", 0, 0, 0], ["Ag", "2d", 0, 0.5, 0.5], ["P", "4g", 0, 0.3282, 0], ["Se", "4i", 0.2252, 0, 0.6128], ["Se", "8j", 0.1095, 0.1185, 0.3935], ["F", "8j", 0.0934, 0.3309, 0.2685], ["F", "8j", 0.105, 0.2553, 0.8919], ["F", "8j", 0.1068, 0.404, 0.8928]]}}, "values": {"formation_energy_eV_per_atom": -1.841, "energy_above_hull_meV_per_atom": 0, "cohesive_energy_eV_per_atom": 3.67, "band_gap_eV": 2.0, "gap_is_direct": false, "least_direct_gap_eV": 2.01, "density_g_per_cm3": 4.58, "volume_Å3_per_atom": 16.15, "magnetic_order": "none", "dimensions_of_bonding": 2, "is_polar": false, "nearest_neighbours_Å": {"P–F": 1.6, "Se–Se": 2.35, "Ag–Se": 2.61}, "neighbours": {"Ag1": "6 Se (2 at 2.90 and 4 at 2.91 Å) [AgSe₆ octahedron, angles 76 to 104°]", "Ag2": "2 Se at 2.61 Å and 4 F at 2.67 Å [4 more F at 2.95 Å]", "P": "6 F (2 at 1.60, 2 at 1.61 and 2 at 1.64 Å)", "Se1": "2 Se at 2.38 Å and 2 Ag at 2.61 and 2.90 Å", "Se2": "2 Se at 2.35 and 2.38 Å (98° apart) and 1 Ag at 2.91 Å", "F1 and F2": "1 P at 1.60 to 1.61 Å", "F3": "1 P at 1.64 Å and 1 Ag at 2.67 Å (P–F–Ag 115°)"}, "lowest_mixture_of_other_formulas": [{"formula": "AgPF6", "space_group": "R-3", "share_of_atoms": 0.727, "formation_energy_eV_per_atom": -2.477, "structure_is_from": "Alexandria"}, {"formula": "Se", "share_of_atoms": 0.273}], "energy_above_that_mixture_meV_per_atom": -40}, "notes_on_the_results": {"notes": ["Through its 6 Se, Ag1 shares corners with 2 Ag (Ag–Se–Ag 151°). Through its 2 Se and 4 F, Ag2 shares corners with 2 Ag (Ag–Se–Ag 151°) and 4 P. Through its 6 F, P shares corners with 2 Ag.", "The strongest bonds, judged by their lengths, form layers, and the shortest contact between those is F–F at 2.79 Å.", "The formation energy is relative to fcc Ag, black P (measured enthalpies usually start from red P or else from white P, which lies higher), trigonal Se and F₂ molecules.", "The relaxed crystal is itself among the listed phases, one built by analogy with a form of AgAsSe₃F₆.", "No moments survive from a start with parallel spins.", "The band gap is indirect, from the zone-boundary point k = (0, 1, 0) to a point near k = (0.16, 0.92, −0.12). At their nearest, the two edges' k-points lie 0.18 Å⁻¹ apart. The least direct gap lies at the zone-boundary point k = (0, 1, 0). Here k is in the reciprocal axes of the conventional cell."]}, "run_times": {"relaxation_and_ground_state": ["The learned potential PET-MAD, first guess at the structure, which DFT may not use (22 atoms): 17 s on 4 vCPUs (AMD EPYC).", "r²SCAN+rVV10 single point (22 atoms, 36 k-points, spin-polarised): 13 s on 16 vCPUs (AMD EPYC).", "r²SCAN+rVV10 relaxation, 2 runs (22 atoms): 18 s (120 k-points, 2 steps) and 20 s (36 k-points, 7 steps) on 16 vCPUs (AMD EPYC).", "r²SCAN+rVV10 single point with band energies, 3 runs (22 atoms, 36 k-points): from 8 s (bands at 10 k-points) to 14 s (bands at 64 k-points) on 16 vCPUs (AMD EPYC), summing to 32 s.", "Together these used 23 vCPU-minutes."]}}